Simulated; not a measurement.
{"formula": "MgTi2O4", "space_group": "Imma", "property": "refractive index and optical absorption", "method": {"name": "r²SCAN+U by independent particles, moved to HSE06's gap, without excitons, local fields, phonons or spin–orbit coupling", "program": "dft", "known_error": "We have no test on magnets, and in our tests on 54 other crystals with direct gaps over 1.2 eV, it missed the refractive index measured below the gap by 3% on average."}, "notes": ["In a magnet one shift for all transitions is crude, and those within an ion's own shell, which colour many such crystals, are missing. Its magnetic order, with its orbitals, has less symmetry than the given structure, and so adds to any difference between polarisations. Domains, or warmth, would average that part out.", "HSE06 can hold up moments and open a false gap in a compound that is really a metal, as many with one d electron or a mixed valence are.", "The onsets share the error of HSE06's gap. In our tests on seven magnetic oxides of Ti or V, HSE06's gap was 0.9 to 2.2 eV wider than the measured one.", "Coordinates of k are in the reciprocal axes of the conventional cell.", "The remaining notes are on the crystal's structure and ground state.", "r²SCAN+U can choose the wrong magnetic order, or give one to a crystal that really has none.", "A U can give moments to a compound with one d electron that really has none, as it does the metal SrVO₃, and VO₂, whose ions really pair."], "values": {"refractive_index_at_long_wavelengths": 2.13, "electronic_permittivity": 4.52, "refractive_index_at_589_nm": 2.33, "refractive_index_at_589_nm_by_polarisation": {"along a": 2.26, "along b": 2.37, "along c": 2.36}, "birefringence_at_long_wavelengths": 0.06, "birefringence_at_589_nm": 0.106, "abbe_number": null, "onset_of_direct_absorption_at_1_per_μm_eV": 2.37, "onset_above_band_gap_eV": 0.11, "onset_of_direct_absorption_at_10_per_μm_eV": 2.7, "direct_absorption_at_589_nm_per_μm": 0, "efficiency_of_an_ideal_solar_cell_0.5_μm_thick_by_direct_absorption_percent": 14.6}, "structure": {"cell": {"a": 5.938, "b": 6.004, "c": 8.706}, "sites": [["Mg", "4a", 0, 0, 0], ["Ti", "4c", 0.25, 0.25, 0.25], ["Ti", "4e", 0, 0.25, 0.6215], ["O", "8h", 0, 0.0031, 0.2389], ["O", "8i", 0.2435, 0.25, 0.0207]], "relaxed_in": "r²SCAN+U (U = 1.4 eV on Ti)", "starting_structure": "a calculated one from the Materials Project"}, "ground_state": {"method": "r²SCAN+U", "program": "dft", "energy_above_hull_meV_per_atom": 60, "magnetic_order": "antiferromagnetic"}, "notes_on_the_results": {"notes": ["Every transition is moved up by 0.94 eV, which makes the least direct gap 2.26 eV, as in HSE06. That is also its band gap.", "The transition across r²SCAN+U's least direct gap, at the zone-boundary point k = (0, 0, 1), is forbidden or nearly so: its Kane energy 2|p|²/m is under 0.01 eV. No transition at that point up to 3.0 eV higher has a mean Kane energy of 1 eV.", "Some polarisation reaches 1 per μm at 2.35 eV, and at 2.45 eV all of them do, a spread of 0.10 eV. By axis, it is first reached at 2.43 eV along a, 2.35 eV along b and 2.45 eV along c.", "Up to 9 eV, the mean ε₂, smoothed by 0.1 eV, has peaks of 3.7 at 2.9 eV, 1.9 at 3.7 eV, 1.1 at 4.8 eV and 6.1 at 7.9 eV.", "The mean index rises by 0.2707 from 656 to 486 nm, for an Abbe number of 4.9, which doesn't count, since the crystal absorbs at or near those wavelengths.", "Sunlight (AM1.5G) offers 9.7 mA/cm² above the band gap of 2.26 eV, of which a film 500 nm thick on a mirror, with no reflection at its front, absorbs 8.1. With only the radiative loss of a perfect absorber with that gap, a film's efficiency would be 14.6%.", "The remaining notes are on the crystal's structure and ground state.", "The crystal lies 60 meV per atom above another structure of this formula, one from the Materials Project in space group P4_1."]}, "run_times": {"this_property": ["HSE06 single point with band energies (14 atoms, 48 k-points, bands at 4 k-points, spin-polarised): 55 s on 16 vCPUs (AMD EPYC).", "r²SCAN+U single point with independent-particle optics (14 atoms, 245 k-points, 115 bands, k·p interpolation between the k-points, spin-polarised): 64 s on 16 vCPUs (AMD EPYC).", "r²SCAN+U single point with independent-particle optics (14 atoms, 245 k-points, 1 k-point for the optics, 38 empty bands, spin-polarised): 59 s on 16 vCPUs (AMD EPYC).", "Together these used 47 vCPU-minutes."]}}